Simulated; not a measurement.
{"subject": "A step of wet etching: the Ge–Si bond of Ge(OH)₂–Si on an edge of a ten-atom cage cut from silicon and capped with H, as on a (100) face, with Si elsewhere, attacked in water by HF₂⁻, with 3 further water molecules", "context": "The cluster is a free molecule that stands for one site of SiGe, with no lattice to hold it. The etchant is met in buffered and dilute HF. Clusters and etchants are crossed systematically, so this needn't be a workable etch, and one step's rate isn't a film's etch rate.", "cluster_smiles": "[OH][Ge:1]1([OH])[SiH]2[SiH2][SiH]3[SiH2][SiH]([SiH2]2)[SiH2][SiH:2]1[SiH2]3", "etchant_smiles": "[F-:3].F", "numbered_atoms": "1 is the centre, 2 leaves it, and 3 or an atom like it attacks. Protons on N, O, S and halogens are free to move, so the names are of the starting forms.", "total_charge": -1, "method": {"search": "A learned potential (OrbMol-v2), with a correction for the solvent that we fitted to DFT, searched at random for the complexes, intermediates and saddles, with protons passing directly or by way of the other molecules. It kept only paths on which the named etchant breaks the named bond, though a water may bind the centre too, and which leave the cluster's other bonds whole. So an attack by another of the molecules, on another bond or on a capping group may be faster. Most of that search ran on a quicker network that we taught to copy the potential, which then refined the lowest. All structures are closed shells, so no path by way of radicals, or of the solid's own electrons and holes, was searched.", "structures_and_vibrations": "B3LYP-D4 in PySCF, in a C-PCM continuum of water with SMD's radii (but at least 2 Å for metals), then converged the lowest candidates, followed each saddle downhill to both its ends by relaxations in short steps, and gave the vibrations, by differences of its forces. Its basis is def2-SVP on H to F, and def2-TZVP on heavier atoms without the main groups' f functions, with diffuse functions on N, chalcogens and halogens. Every structure, vibration and energy here is from DFT or beyond. ", "energies": "Final energies are single points by PySCF, in the def2-TZVPD basis with density fitting, in SMD's continuum of water at 25 °C, with SMD18's radii for Br and I and at least 2 Å for each metal. Elements past Kr have def2's scalar-relativistic core potentials, and there is no other relativity, no spin–orbit coupling and no counterpoise correction. The second continuum is C-PCM, with 1.2 times the van der Waals radii (1.32 Å for H, and at least 2.4 Å for metals) and no surface tensions. The values in a vacuum are on the same structures. There most ions with two or more negative charges don't bind their last electrons, which only the basis holds in.", "charges_and_bond_orders": "Charges, Wiberg's bond orders (both in intrinsic atomic orbitals) and frontier levels are ωB97M-V's in SMD. Atoms are numbered by their lines in that point's own structure, and angles are in degrees.", "free_energies": "A free energy adds to each method's energy the zero-point and thermal terms of a rigid rotor and harmonic oscillator, with Grimme's free-rotor entropy for soft modes, at 1 mol/L. Each state is the lowest arrangement that was found for it, with no symmetry number or entropy of conformers, so values are for one bond. Changes of conformer and of hydrogen bonds, the moves of protons away from an intermediate's centre or within the reactants' and products' complexes, and a metal's uptake of water are all taken to be fast.", "barriers_and_rates": "The barrier is the largest rise in free energy along the path, from the separate reactants, their complex, or any intermediate that is reached before that rise's top. B3LYP-D4, with estimated thermal terms, judges which minima off the path are so reached. But where such a minimum seemed deep enough to raise the barrier, and its way in lay within about 30 kJ/mol of that top, ωB97M-V at 25 °C settles it for all methods. Every method's barrier is along the path that is lowest by ωB97M-V, which needn't be its own lowest. Rates are Eyring's, with no tunnelling or recrossing. The continuum is that of pure water at 25 °C at every temperature, which is a rough stand-in for a hot or concentrated bath, and its own entropy is counted in the energy. Bringing molecules together costs a gas's entropy here, so a barrier from the separate reactants probably grows too fast with temperature, by roughly 15 kJ/mol in 100 K, and these rates give no reliable activation energy."}, "known_errors": "These calculations missed their check against measurements, in every method. On 31 measured rates of molecules in water, ωB97M-V's barriers are 13 kJ/mol (17%) off on average, which is over a hundredfold in rate. It orders 49 of 53 clearly different pairs of molecules' rates rightly, but its differences are about as far off as the measured ones are large. Against 19 etch rates of Si, Ge and their compounds, each taken as one site's barrier, it's 27 kJ/mol (30%) off, and orders only 16 of 21 clear pairs rightly, so it doesn't predict selectivities. Its 22 activation energies are 30 kJ/mol (51%) too low on average. No molecule tested an oxidation, fluoride's attack on Si, or any bond of Si or Ge but Si–O, and nothing tested HfO₂, ZrO₂, a low-k film or any III–V compound but AlN. For bonds of Ge, ωB97M-V rightly makes SiGe slower than Si in TMAH, but with a barrier 40 kJ/mol (46%) too high. That of Ge in H₂O₂ is 57 (83%) too high, which wrongly makes it slower than Si there, though it really etches far faster. In our own tests, three new searches in place of the one, with an earlier and less thorough way of following them up, moved 102 barriers by 4 kJ/mol (6%) on average, 13 of them by over 10, and by at most 26. Converging and vibrating the structures again in a triple-zeta basis on every atom moved 21 smaller cases' barriers by 1.2 kJ/mol (1.4%) on average, and by at most 4. The forces leave out the grid's response. Adding it, on a finer grid, moved 34 structures' free energies by 0.3 kJ/mol on average (0.4% of a typical barrier), and by at most 3.", "separate_reactants": {"about": "The zero of every level is the cluster alone at 1 mol/L, and the etchant together with its waters at 1 mol/L, each in the continuum. The etchant's waters are arranged as in a further search, for forms with fewer hydrogen bonds, whose softer vibrations lower the free energy. ", "cluster": {"centre": "Ge2", "centre's_charge": 0.92, "centre's_neighbours": [{"atoms": "Ge2–Si11", "group": "SiH(Si)(Si), which leaves", "length_ang": 2.41, "bond_order": 0.92, "charge": 0.02}, {"atoms": "Ge2–O1", "group": "OH", "length_ang": 1.831, "bond_order": 0.72, "charge": -0.89, "hydrogen_bonds_accepted": 0, "angle_from_the_leaving_atom": 111}, {"atoms": "Ge2–O3", "group": "OH", "length_ang": 1.819, "bond_order": 0.77, "charge": -0.87, "hydrogen_bonds_accepted": 0, "angle_from_the_leaving_atom": 113}, {"atoms": "Ge2–Si4", "group": "SiH(Si)(Si)", "length_ang": 2.403, "bond_order": 0.93, "charge": 0.03, "angle_from_the_leaving_atom": 114}], "highest_filled_eV": -8.94, "lowest_empty_eV": 0.326}, "etchant_with_its_waters": {"molecules": "HF₂⁻ + 3 H₂O", "highest_filled_eV": -11.33, "imaginary_modes_counted_as_real_per_cm": ["52i"]}}, "mechanism": "associative: the centre takes a new group, and the bond breaks afterwards", "lowest_path_found": [{"point": "the reactants' complex", "molecules": "GeSi₉H₁₆O₂ + HF₂⁻ + 3 H₂O", "free_energy_at_25_C_kJ_per_mol": {"ωB97M-V": 24.7, "PBE0-D3(BJ)": 22.0, "r²SCAN-D4": 15.9, "LC-ωPBE-D3(BJ)": 29.6, "ωB97M-V in C-PCM": 17.7}, "energy_without_thermal_terms_by_ωB97M-V_kJ_per_mol": -55.1, "centre": "Ge2", "centre's_charge": 0.87, "centre's_neighbours": [{"atoms": "Ge2–Si11", "group": "SiH(Si)(Si), which leaves", "length_ang": 2.395, "bond_order": 0.95, "charge": 0.05}, {"atoms": "Ge2–O1", "group": "OH", "length_ang": 1.826, "bond_order": 0.75, "charge": -0.85, "hydrogen_bonds_accepted": 1, "angle_from_the_leaving_atom": 108}, {"atoms": "Ge2–O3", "group": "OH", "length_ang": 1.831, "bond_order": 0.74, "charge": -0.84, "hydrogen_bonds_accepted": 1, "angle_from_the_leaving_atom": 107}, {"atoms": "Ge2–Si4", "group": "SiH(Si)(Si)", "length_ang": 2.405, "bond_order": 0.92, "charge": 0.04, "angle_from_the_leaving_atom": 115}]}, {"point": "saddle 1", "what": "Between the two ends of its descents, Ge2–F13 forms.", "unstable_mode_per_cm": "60i", "that_mode_mostly_changes": ["Ge2–F13"], "free_energy_at_25_C_kJ_per_mol": {"ωB97M-V": 55.5, "PBE0-D3(BJ)": 59.2, "r²SCAN-D4": 48.8, "LC-ωPBE-D3(BJ)": 61.5, "ωB97M-V in C-PCM": 50.5}, "energy_without_thermal_terms_by_ωB97M-V_kJ_per_mol": -29.4, "centre": "Ge2", "centre's_charge": 0.89, "centre's_neighbours": [{"atoms": "Ge2–Si11", "group": "SiH(Si)(Si), which leaves", "length_ang": 2.394, "bond_order": 0.93, "charge": 0.05}, {"atoms": "Ge2–O1", "group": "OH", "length_ang": 1.856, "bond_order": 0.69, "charge": -0.84, "hydrogen_bonds_accepted": 1, "angle_from_the_leaving_atom": 101}, {"atoms": "Ge2–O3", "group": "OH", "length_ang": 1.834, "bond_order": 0.71, "charge": -0.84, "hydrogen_bonds_accepted": 1, "angle_from_the_leaving_atom": 117}, {"atoms": "Ge2–Si4", "group": "SiH(Si)(Si)", "length_ang": 2.397, "bond_order": 0.93, "charge": 0.05, "angle_from_the_leaving_atom": 115}, {"atoms": "Ge2–F13", "group": "F", "length_ang": 2.686, "bond_order": 0.08, "charge": -0.73, "hydrogen_bonds_accepted": 2, "angle_from_the_leaving_atom": 82}]}, {"point": "intermediate 1", "what": "an adduct", "molecules": "GeSi₉H₁₆O₂F⁻ + HF + 3 H₂O", "free_energy_at_25_C_kJ_per_mol": {"ωB97M-V": 41.9, "PBE0-D3(BJ)": 49.0, "r²SCAN-D4": 35.4, "LC-ωPBE-D3(BJ)": 50.8, "ωB97M-V in C-PCM": 35.7}, "energy_without_thermal_terms_by_ωB97M-V_kJ_per_mol": -43.3, "centre": "Ge2", "centre's_charge": 0.93, "centre's_neighbours": [{"atoms": "Ge2–Si11", "group": "SiH(Si)(Si), which leaves", "length_ang": 2.398, "bond_order": 0.92, "charge": 0.04}, {"atoms": "Ge2–O1", "group": "OH", "length_ang": 1.932, "bond_order": 0.56, "charge": -0.87, "hydrogen_bonds_accepted": 1, "angle_from_the_leaving_atom": 94}, {"atoms": "Ge2–O3", "group": "OH", "length_ang": 1.853, "bond_order": 0.69, "charge": -0.82, "hydrogen_bonds_accepted": 1, "angle_from_the_leaving_atom": 123}, {"atoms": "Ge2–Si4", "group": "SiH(Si)(Si)", "length_ang": 2.397, "bond_order": 0.92, "charge": 0.05, "angle_from_the_leaving_atom": 116}, {"atoms": "Ge2–F13", "group": "F", "length_ang": 2.105, "bond_order": 0.29, "charge": -0.68, "hydrogen_bonds_accepted": 1, "angle_from_the_leaving_atom": 87}]}, {"point": "saddle 2", "what": "Between the two ends of its descents, Ge2–Si11 breaks.", "unstable_mode_per_cm": "40i", "that_mode_mostly_changes": ["Ge2–Si11"], "free_energy_at_25_C_kJ_per_mol": {"ωB97M-V": 113.0, "PBE0-D3(BJ)": 114.4, "r²SCAN-D4": 105.3, "LC-ωPBE-D3(BJ)": 138.7, "ωB97M-V in C-PCM": 101.4}, "energy_without_thermal_terms_by_ωB97M-V_kJ_per_mol": 31.8, "centre": "Ge2", "centre's_charge": 1.36, "centre's_neighbours": [{"atoms": "Ge2–Si11", "group": "SiH(Si)(Si), which leaves", "length_ang": 3.748, "bond_order": 0.06, "charge": -0.43}, {"atoms": "Ge2–O1", "group": "OH", "length_ang": 1.811, "bond_order": 0.73, "charge": -0.83, "hydrogen_bonds_accepted": 1, "angle_from_the_leaving_atom": 63}, {"atoms": "Ge2–O3", "group": "OH", "length_ang": 1.793, "bond_order": 0.77, "charge": -0.85, "hydrogen_bonds_accepted": 1, "angle_from_the_leaving_atom": 96}, {"atoms": "Ge2–Si4", "group": "SiH(Si)(Si)", "length_ang": 2.394, "bond_order": 0.91, "charge": 0.04, "angle_from_the_leaving_atom": 80}, {"atoms": "Ge2–F14", "group": "F", "length_ang": 1.798, "bond_order": 0.6, "charge": -0.6, "hydrogen_bonds_accepted": 0, "angle_from_the_leaving_atom": 159}]}, {"point": "intermediate 2", "what": "an intermediate with the bond broken and a new group on the centre", "molecules": "GeSi₉H₁₆O₂F⁻ + HF + 3 H₂O", "free_energy_at_25_C_kJ_per_mol": {"ωB97M-V": 106.8, "PBE0-D3(BJ)": 107.7, "r²SCAN-D4": 98.4, "LC-ωPBE-D3(BJ)": 131.3, "ωB97M-V in C-PCM": 98.8}, "energy_without_thermal_terms_by_ωB97M-V_kJ_per_mol": 27.4, "centre": "Ge2", "centre's_charge": 1.37, "centre's_neighbours": [{"atoms": "Ge2–Si11", "group": "SiH(Si)(Si), which leaves", "length_ang": 4.02, "bond_order": 0, "charge": -0.42}, {"atoms": "Ge2–O1", "group": "OH", "length_ang": 1.802, "bond_order": 0.75, "charge": -0.84, "hydrogen_bonds_accepted": 1, "angle_from_the_leaving_atom": 54}, {"atoms": "Ge2–O3", "group": "OH", "length_ang": 1.796, "bond_order": 0.78, "charge": -0.85, "hydrogen_bonds_accepted": 1, "angle_from_the_leaving_atom": 101}, {"atoms": "Ge2–Si4", "group": "SiH(Si)(Si)", "length_ang": 2.391, "bond_order": 0.92, "charge": 0.04, "angle_from_the_leaving_atom": 78}, {"atoms": "Ge2–F13", "group": "F", "length_ang": 1.796, "bond_order": 0.6, "charge": -0.59, "hydrogen_bonds_accepted": 0, "angle_from_the_leaving_atom": 148}], "imaginary_modes_counted_as_real_per_cm": ["21i"]}, {"point": "saddle 3", "what": "Between the two ends of its descents, H18 moves from O1 to Si11, H34 moves from F14 to O17 and H39 moves from O17 to O1.", "unstable_mode_per_cm": "1496i", "that_mode_mostly_changes": ["O1–H18", "Si11–H18"], "free_energy_at_25_C_kJ_per_mol": {"ωB97M-V": 132.0, "PBE0-D3(BJ)": 122.7, "r²SCAN-D4": 101.4, "LC-ωPBE-D3(BJ)": 146.6, "ωB97M-V in C-PCM": 123.6}, "energy_without_thermal_terms_by_ωB97M-V_kJ_per_mol": 70.9, "centre": "Ge2", "centre's_charge": 1.37, "centre's_neighbours": [{"atoms": "Ge2–Si11", "group": "SiH(Si)(Si), which leaves", "length_ang": 4.184, "bond_order": 0, "charge": -0.16}, {"atoms": "Ge2–O1", "group": "OH", "length_ang": 1.756, "bond_order": 0.89, "charge": -0.93, "hydrogen_bonds_accepted": 1, "angle_from_the_leaving_atom": 42}, {"atoms": "Ge2–O3", "group": "OH", "length_ang": 1.81, "bond_order": 0.73, "charge": -0.87, "hydrogen_bonds_accepted": 1, "angle_from_the_leaving_atom": 114}, {"atoms": "Ge2–Si4", "group": "SiH(Si)(Si)", "length_ang": 2.395, "bond_order": 0.9, "charge": 0.01, "angle_from_the_leaving_atom": 83}, {"atoms": "Ge2–F13", "group": "F", "length_ang": 1.806, "bond_order": 0.58, "charge": -0.6, "hydrogen_bonds_accepted": 0, "angle_from_the_leaving_atom": 140}], "other_changing_bonds": [{"atoms": "O1–H18", "length_ang": 1.306, "bond_order": 0.33}, {"atoms": "O1–H39", "length_ang": 1.542, "bond_order": 0.19}, {"atoms": "Si11–H18", "length_ang": 1.799, "bond_order": 0.6}, {"atoms": "F14–H34", "length_ang": 1.157, "bond_order": 0.39}, {"atoms": "O17–H34", "length_ang": 1.192, "bond_order": 0.44}, {"atoms": "O17–H39", "length_ang": 1.028, "bond_order": 0.65}]}, {"point": "the products' complex", "molecules": "GeSi₉H₁₇O₂F + F⁻ + 3 H₂O", "free_energy_at_25_C_kJ_per_mol": {"ωB97M-V": 10.1, "PBE0-D3(BJ)": 32.2, "r²SCAN-D4": 10.1, "LC-ωPBE-D3(BJ)": 27.4, "ωB97M-V in C-PCM": 12.6}, "energy_without_thermal_terms_by_ωB97M-V_kJ_per_mol": -60.3, "centre": "Ge2", "centre's_charge": 1.36, "centre's_neighbours": [{"atoms": "Ge2–Si11", "group": "SiH₂(Si)(Si), which leaves", "length_ang": 4.261, "bond_order": 0, "charge": 0.22}, {"atoms": "Ge2–O1", "group": "OH", "length_ang": 1.779, "bond_order": 0.82, "charge": -0.89, "hydrogen_bonds_accepted": 0}, {"atoms": "Ge2–O3", "group": "OH", "length_ang": 1.775, "bond_order": 0.83, "charge": -0.89, "hydrogen_bonds_accepted": 0}, {"atoms": "Ge2–Si4", "group": "SiH(Si)(Si)", "length_ang": 2.383, "bond_order": 0.93, "charge": 0.05}, {"atoms": "Ge2–F13", "group": "F", "length_ang": 1.821, "bond_order": 0.56, "charge": -0.59, "hydrogen_bonds_accepted": 1}]}], "barrier": {"at_25_C_kJ_per_mol": {"ωB97M-V": 132.0, "PBE0-D3(BJ)": 122.7, "r²SCAN-D4": 105.3, "LC-ωPBE-D3(BJ)": 146.6, "ωB97M-V in C-PCM": 123.6}, "range_over_the_methods_kJ_per_mol": 41.3, "that_range_as_percent_of_ωB97M-V's_barrier": 31, "by_ωB97M-V_it_runs": "from the separate reactants to saddle 3", "its_parts_by_ωB97M-V_kJ_per_mol": {"energy_in_a_vacuum": -31.6, "the_continuum": 102.5, "zero_point_energy": -7.0, "thermal_enthalpy": -7.9, "minus_T_times_entropy": 76.0}, "the_same_rise_by_the_structures'_B3LYP-D4_kJ_per_mol": 132.2}, "rates": [{"celsius": 25, "barrier_by_ωB97M-V_kJ_per_mol": 132.0, "log10_of_the_rate_per_second_with_1_mol_per_L_of_etchant": {"ωB97M-V": -10.3, "PBE0-D3(BJ)": -8.7, "r²SCAN-D4": -5.7, "LC-ωPBE-D3(BJ)": -12.9, "ωB97M-V in C-PCM": -8.9}, "log10_of_the_dilute_rate_constant_from_the_separate_reactants_by_ωB97M-V_L_per_mol_s": -10.3}, {"celsius": 80, "barrier_by_ωB97M-V_kJ_per_mol": 145.7, "log10_of_the_rate_per_second_with_1_mol_per_L_of_etchant": {"ωB97M-V": -8.7, "PBE0-D3(BJ)": -7.3, "r²SCAN-D4": -4.8, "LC-ωPBE-D3(BJ)": -10.8, "ωB97M-V in C-PCM": -7.4}}], "net_reaction": {"about": "That bond's reaction with the neutral reagent, between separate molecules in the continuum with no explicit water, each at 1 mol/L but for water, which is pure. Against eight measured equilibria, ωB97M-V's net reactions are 28 kJ/mol (109%) too favourable for the four in which HF replaces a borate's OH, and 6 (47%) off on average for the rest. Against the NBS tables (Wagman et al., J. Phys. Chem. Ref. Data 11, Suppl. 2, 1982), ωB97M-V in SMD hydrates a lone HF 14 kJ/mol (43%) too weakly, and a water 4 kJ/mol (16%) too strongly, which by itself makes the side with HF too high.", "smiles": "F + [OH][Ge]1([OH])[SiH]2[SiH2][SiH]3[SiH2][SiH]([SiH2]2)[SiH2][SiH]1[SiH2]3 >> [OH][Ge]([OH])([F])[SiH]1[SiH2][SiH]2[SiH2][SiH2][SiH2][SiH]([SiH2]2)[SiH2]1", "free_energy_at_25_C_kJ_per_mol": {"ωB97M-V": -33.2, "PBE0-D3(BJ)": -14.4, "r²SCAN-D4": -30.5, "LC-ωPBE-D3(BJ)": -22.3, "ωB97M-V in C-PCM": -28.5}, "energy_without_thermal_terms_by_ωB97M-V_kJ_per_mol": -62.1}, "starts_in_the_search": 8876, "series": ["M(OH)₂–M′ in a ten-atom cage, as on a (100) face, in which what changes is the elements", "Ge(OH)₂–Si on an edge of a ten-atom cage cut from silicon and capped with H, as on a (100) face, with Si elsewhere with each etchant"], "structures_ang": {"the separate cluster": ["O -2.198 -2.727 1.485", "Ge -1.916 -1.319 0.348", "O -3.516 -1.257 -0.515", "Si -0.273 -1.853 -1.322", "Si -0.174 -0.021 -2.785", "Si 0.356 1.934 -1.593", "Si 2.417 1.643 -0.508", "Si 2.276 -0.149 1.003", "Si 1.761 -2.113 -0.180", "Si 0.639 0.331 2.619", "Si -1.435 0.696 1.580", "Si -1.289 2.433 0.008", "H -1.466 -2.836 2.113", "H -4.217 -0.875 0.037", "H -0.671 -3.104 -2.027", "H -1.481 0.137 -3.478", "H 0.873 -0.263 -3.816", "H 0.453 3.072 -2.554", "H 3.480 1.367 -1.514", "H 2.782 2.889 0.221", "H 3.588 -0.330 1.689", "H 2.848 -2.399 -1.156", "H 1.662 -3.266 0.757", "H 1.040 1.547 3.379", "H 0.518 -0.799 3.580", "H -2.514 0.940 2.577", "H -2.611 2.622 -0.649", "H -0.929 3.701 0.702"], "the reactants' complex": ["O 0.591 -2.133 0.511", "Ge 0.365 -0.321 0.490", "O 1.654 0.358 1.598", "Si -1.825 0.264 1.294", "Si -1.948 2.606 1.230", "Si -1.524 3.370 -0.952", "Si -3.105 2.431 -2.412", "Si -2.920 0.091 -2.388", "Si -3.347 -0.691 -0.214", "Si -0.771 -0.517 -3.119", "Si 0.855 0.444 -1.727", "Si 0.633 2.779 -1.674", "F 1.224 -0.861 3.996", "F 0.701 -2.907 3.094", "O 4.152 -0.211 0.659", "O 3.130 -4.008 2.430", "O 3.226 -2.745 -0.104", "H 0.546 -2.479 1.436", "H 1.536 0.018 2.516", "H -2.009 -0.263 2.675", "H -3.307 3.051 1.645", "H -0.959 3.186 2.179", "H -1.646 4.856 -0.974", "H -4.476 2.831 -1.993", "H -2.877 2.938 -3.794", "H -3.926 -0.499 -3.318", "H -4.737 -0.322 0.172", "H -3.230 -2.174 -0.167", "H -0.575 -0.037 -4.514", "H -0.621 -1.998 -3.110", "H 2.231 0.024 -2.108", "H 1.659 3.357 -0.764", "H 0.858 3.328 -3.039", "H 0.970 -1.834 3.593", "H 4.766 -0.254 1.407", "H 3.278 0.036 1.058", "H 3.257 -3.610 1.540", "H 2.259 -3.657 2.716", "H 3.647 -1.884 0.118", "H 2.265 -2.563 0.015"], "saddle 1": ["O -2.589 -0.899 0.487", "Ge -1.302 0.385 0.114", "O -2.301 1.497 -0.949", "Si -0.650 1.347 2.211", "Si -0.308 -0.525 3.588", "Si 1.317 -1.930 2.633", "Si 3.306 -0.699 2.423", "Si 2.973 1.125 0.980", "Si 1.363 2.516 1.965", "Si 2.397 0.232 -1.110", "Si 0.376 -0.940 -0.963", "Si 0.689 -2.740 0.515", "F 0.081 2.396 -1.009", "F -1.224 0.289 -4.634", "O -3.055 0.124 -3.114", "O 0.164 2.529 -3.598", "O -3.312 -2.222 -1.771", "H -3.331 -0.554 1.007", "H -1.597 2.150 -1.196", "H -1.748 2.205 2.740", "H 0.170 -0.097 4.933", "H -1.588 -1.262 3.772", "H 1.544 -3.090 3.546", "H 4.385 -1.577 1.889", "H 3.734 -0.221 3.769", "H 4.259 1.874 0.856", "H 1.188 3.806 1.252", "H 1.859 2.838 3.336", "H 3.453 -0.778 -1.426", "H 2.423 1.233 -2.201", "H -0.103 -1.420 -2.287", "H 1.773 -3.634 0.019", "H -0.555 -3.551 0.625", "H -2.028 0.188 -3.967", "H -3.143 -0.788 -2.728", "H -2.808 0.694 -2.330", "H -0.285 1.730 -3.929", "H 0.153 2.447 -2.602", "H -2.608 -2.865 -1.947", "H -3.072 -1.811 -0.900"], "intermediate 1": ["O -2.325 -0.772 0.447", "Ge -1.134 0.664 -0.053", "O -2.507 1.473 -0.998", "Si -0.578 1.469 2.134", "Si -0.410 -0.449 3.476", "Si 1.157 -1.937 2.550", "Si 3.229 -0.833 2.480", "Si 3.086 1.049 1.082", "Si 1.513 2.518 2.021", "Si 2.550 0.296 -1.077", "Si 0.479 -0.797 -1.061", "Si 0.644 -2.652 0.369", "F -0.039 2.270 -0.861", "F -1.437 0.280 -4.632", "O -3.175 -0.095 -3.050", "O 0.006 2.425 -3.521", "O -3.060 -2.343 -1.563", "H -3.103 -0.453 0.928", "H -2.154 2.304 -1.357", "H -1.629 2.390 2.657", "H 0.066 -0.090 4.843", "H -1.736 -1.108 3.626", "H 1.272 -3.132 3.438", "H 4.279 -1.762 1.973", "H 3.624 -0.416 3.855", "H 4.420 1.721 1.047", "H 1.447 3.800 1.271", "H 1.984 2.839 3.401", "H 3.612 -0.680 -1.467", "H 2.597 1.406 -2.063", "H 0.074 -1.222 -2.429", "H 1.752 -3.548 -0.074", "H -0.607 -3.457 0.360", "H -2.205 0.083 -3.934", "H -3.121 -0.994 -2.627", "H -2.976 0.534 -2.297", "H -0.483 1.651 -3.861", "H -0.008 2.335 -2.537", "H -2.329 -2.957 -1.728", "H -2.779 -1.806 -0.764"], "saddle 2": ["O -0.141 -2.256 -1.408", "Ge -1.544 -1.155 -1.094", "O -1.629 0.082 -2.389", "Si -2.173 -0.518 1.126", "Si -2.074 1.827 1.288", "Si -0.091 2.609 2.256", "Si 0.167 1.449 4.280", "Si 0.750 -0.774 3.814", "Si -1.035 -1.832 2.714", "Si 2.593 -0.817 2.365", "Si 1.788 -0.113 0.270", "Si 1.682 2.180 0.781", "F 2.163 -0.142 -3.925", "F -2.827 -2.237 -1.739", "O -1.574 -0.971 -4.915", "O 0.460 1.704 -2.859", "O 0.721 -2.035 -3.978", "H 0.603 -1.857 -0.888", "H -0.838 0.686 -2.457", "H -3.613 -0.916 1.135", "H -2.287 2.388 -0.074", "H -3.247 2.215 2.122", "H -0.281 4.064 2.536", "H -1.086 1.529 5.085", "H 1.251 2.078 5.089", "H 0.959 -1.508 5.100", "H -0.578 -3.074 2.031", "H -2.085 -2.230 3.697", "H 3.062 -2.239 2.339", "H 3.703 -0.057 3.029", "H 3.100 -0.074 -0.498", "H 2.901 2.830 1.360", "H 1.370 3.007 -0.434", "H -2.304 -1.597 -5.038", "H -1.723 -0.571 -4.022", "H 0.435 -2.189 -3.039", "H 1.158 1.102 -3.199", "H 0.847 2.135 -2.080", "H -0.112 -1.728 -4.431", "H 1.531 -0.993 -3.952"], "intermediate 2": ["O -0.304 2.488 0.992", "Ge -0.843 1.185 2.114", "O 0.555 0.669 3.116", "Si -2.170 -0.626 1.291", "Si -0.834 -2.560 1.153", "Si -0.147 -3.081 -1.025", "Si -2.051 -2.983 -2.391", "Si -2.662 -0.737 -2.669", "Si -3.369 0.119 -0.598", "Si -0.817 0.512 -3.413", "Si 0.649 0.660 -1.582", "Si 1.481 -1.536 -1.709", "F -1.784 2.206 3.252", "F 2.072 2.762 3.962", "O 3.609 1.853 0.363", "O 2.795 -0.326 1.800", "O 2.060 3.565 1.734", "H -0.044 2.028 0.137", "H 1.056 1.425 3.506", "H -3.129 -0.801 2.421", "H -1.684 -3.655 1.701", "H 0.322 -2.388 2.074", "H 0.366 -4.484 -0.986", "H -1.745 -3.578 -3.724", "H -3.165 -3.778 -1.798", "H -3.847 -0.659 -3.577", "H -4.778 -0.291 -0.335", "H -3.335 1.608 -0.590", "H -1.363 1.847 -3.812", "H -0.352 -0.115 -4.694", "H 1.839 1.341 -2.251", "H 1.990 -2.014 -3.035", "H 2.629 -1.760 -0.770", "H 2.102 3.152 2.959", "H 3.205 1.777 -0.518", "H 3.336 1.026 0.839", "H 2.563 -1.052 1.200", "H 1.946 -0.057 2.224", "H 1.159 3.270 1.429", "H 2.687 2.990 1.208"], "saddle 3": ["O -2.022 0.865 -0.567", "Ge -0.700 1.903 -1.075", "O -0.451 3.225 0.136", "Si 1.327 0.944 -1.916", "Si 2.821 0.628 -0.128", "Si 2.704 -1.500 0.847", "Si 2.993 -3.040 -0.899", "Si 1.074 -3.026 -2.246", "Si 0.841 -0.923 -3.269", "Si -0.781 -3.585 -0.920", "Si -1.214 -1.877 0.640", "Si 0.702 -1.896 2.013", "F -1.400 2.927 -2.387", "F -2.371 1.294 3.264", "O -2.812 4.406 0.858", "O 0.043 2.200 2.602", "O -3.511 1.843 1.284", "H -1.644 -0.290 -0.088", "H -0.218 2.847 1.028", "H 1.852 2.037 -2.783", "H 4.187 0.816 -0.693", "H 2.593 1.711 0.867", "H 3.865 -1.596 1.782", "H 4.207 -2.692 -1.692", "H 3.195 -4.410 -0.349", "H 1.247 -4.007 -3.360", "H 1.794 -0.846 -4.413", "H -0.531 -0.749 -3.822", "H -1.942 -3.785 -1.839", "H -0.490 -4.928 -0.330", "H -2.270 -2.473 1.542", "H 0.619 -0.844 3.073", "H 0.912 -3.185 2.741", "H -2.949 1.562 2.297", "H -1.932 4.089 0.531", "H -3.234 4.824 0.092", "H 0.660 1.452 2.600", "H -0.822 1.819 2.895", "H -2.948 1.435 0.527", "H -3.394 2.826 1.158"], "the products' complex": ["O -0.644 2.244 0.684", "Ge -0.572 0.865 1.805", "O 1.018 0.076 1.850", "Si -2.370 -0.680 1.560", "Si -1.401 -2.810 1.370", "Si -0.521 -3.252 -0.760", "Si -2.180 -2.825 -2.362", "Si -2.698 -0.538 -2.350", "Si -3.650 0.018 -0.278", "Si -0.809 0.698 -3.000", "Si 1.236 0.133 -1.983", "Si 1.454 -2.121 -1.346", "F -0.648 1.685 3.430", "F 3.017 1.731 1.848", "O 4.611 0.571 0.100", "O 1.977 2.636 4.148", "O 1.713 3.569 0.549", "H 1.461 1.009 -0.814", "H 1.792 0.708 1.830", "H -3.143 -0.556 2.825", "H -2.484 -3.800 1.623", "H -0.374 -2.965 2.434", "H -0.200 -4.711 -0.774", "H -1.688 -3.219 -3.712", "H -3.399 -3.627 -2.061", "H -3.756 -0.273 -3.370", "H -4.961 -0.683 -0.180", "H -3.896 1.480 -0.163", "H -1.063 2.154 -2.822", "H -0.666 0.449 -4.463", "H 2.316 0.422 -2.970", "H 1.990 -2.865 -2.523", "H 2.457 -2.238 -0.253", "H 2.270 2.907 1.045", "H 4.414 0.986 -0.752", "H 4.010 1.025 0.746", "H 2.423 2.317 3.328", "H 1.052 2.360 4.025", "H 1.703 4.360 1.107", "H 0.208 2.758 0.630"]}, "run_times": ["search by a learned potential (OrbMol-v2) plus a model of solvation (40 atoms): 1,233 s on 32 vCPUs (AMD EPYC).", "convergence of saddles, with the descents to their ends, by B3LYP-D4 in C-PCM water, in PySCF, 5 runs (40 atoms): 2,067 to 6,428 s each on 32 vCPUs (AMD EPYC, Intel Xeon).", "relaxation of the lowest candidates by B3LYP-D4 in C-PCM water, in PySCF, 4 runs (40 atoms): 1,259 to 2,207 s each on 32 vCPUs (AMD EPYC, Intel Xeon).", "vibrations by B3LYP-D4 in C-PCM water, in PySCF, 23 runs (28 to 40 atoms): 1,024 to 3,903 s each on 32 vCPUs (AMD EPYC, Intel Xeon).", "def2-TZVPD single points in PySCF, in four functionals in SMD water, and in ωB97M-V also in C-PCM and a vacuum, 9 runs (40 atoms): 1,092 to 1,773 s each on 16 vCPUs (AMD EPYC, Intel Xeon).", "search by a learned potential (OrbMol-v2) plus a model of solvation, 3 runs (12 to 30 atoms): 333 to 569 s each on 16 vCPUs (AMD EPYC).", "relaxation of the lowest candidates by B3LYP-D4 in C-PCM water, in PySCF, 2 runs (28 to 30 atoms): 599 to 1,179 s each on 16 vCPUs (AMD EPYC).", "relaxation of the lowest candidates by B3LYP-D4 in C-PCM water, in PySCF, 2 runs (2 to 12 atoms): 12 to 105 s each on 4 vCPUs (AMD EPYC).", "vibrations by B3LYP-D4 in C-PCM water, in PySCF, 2 runs (2 to 12 atoms): 7 to 189 s each on 4 vCPUs (AMD EPYC).", "search by a learned potential (OrbMol-v2) plus a model of solvation (2 atoms): 11 s on 4 vCPUs (AMD EPYC).", "def2-TZVPD single points in PySCF, in four functionals in SMD water, and in ωB97M-V also in C-PCM and a vacuum, 2 runs (28 to 30 atoms): 827 to 916 s each on 8 vCPUs (AMD EPYC).", "def2-TZVPD single points in PySCF, in four functionals in SMD water, and in ωB97M-V also in C-PCM and a vacuum, 2 runs (2 to 12 atoms): 11 to 116 s each on 4 vCPUs (AMD EPYC, Intel Xeon)."]}